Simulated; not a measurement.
{"formula": "CoIr", "space_group": "Pmma", "property": "magnetocrystalline anisotropy and orbital moments", "method": {"name": "r²SCAN with spin–orbit coupling, in the projected form, by second variation, summed by tetrahedra", "program": "dft", "known_error": "On 20 ferromagnetic metals in our tests, given their measured structures and orders, it had the measured easy direction for 16 and the anisotropy constant within a factor of two for 10, but another order can reverse its sign. r²SCAN has no unique form for spins that can tilt. On 60 random magnets with small cells, in the DFT code but with smearing, older PAW data and coarser k-meshes, the spin–orbit part in its multicollinear form, which we trust less, differed from the projected form's by a median of 21%, and had the other sign for 6. In the projected form, second variation came within 10% of self-consistent runs for 56 of the 58 of those that had both."}, "notes": ["With so heavy an element, second variation can be a third off a self-consistent result.", "The anisotropy is for 0 K, and includes the dipolar energy. We haven't tested the orbital moments against measurements.", "The remaining notes are on the crystal's structure and ground state.", "r²SCAN puts the magnetic metals Cr, Fe and Co too low in energy beside many of their compounds, so one that has been made can seem unstable, most of all where that element is among its competing phases.", "r²SCAN can give a metal moments that are too large, or that the real one lacks, and can choose the wrong order."], "caution": "The crystal's structure or ground state is in some doubt; see the notes after the results.", "values": {"anisotropy_constant_MJ_per_m3": 6.62, "anisotropy_energy_meV_per_magnetic_atom": 1.0, "easy_axis": "c", "hard_axis": "b", "direction_is_clear_of_the_k_point_error": true, "orbital_moments_μB": {"spins along c": {"Co": 0.076, "Ir": 0.051}, "spins along a": {"Co": 0.076, "Ir": 0.039}}}, "structure": {"cell": {"a": 4.177, "b": 2.696, "c": 4.488}, "sites": [["Co", "2e", 0.25, 0, 0.1616], ["Ir", "2f", 0.25, 0.5, 0.6789]], "relaxed_in": "r²SCAN", "starting_structure": "a calculated one from the Open Quantum Materials Database"}, "ground_state": {"method": "r²SCAN", "program": "dft", "energy_above_hull_meV_per_atom": 39, "magnetic_order": "antiferromagnetic"}, "notes_on_the_results": {"notes": ["In the calculated order, spins are parallel out to 2.70 Å, and opposed in all of the Co–Co pairs at 3.69 Å and in none at 3.71 Å. The real crystal's pattern can be another.", "Spin–orbit coupling is added to the collinear state by second variation. In r²SCAN the spin moments within atomic spheres are Co ±2.00, Ir ±0.40 μB. The magnetic atoms are taken to be those of Co.", "The easiest direction is c. Spins along a cost 1.04 meV per magnetic atom more, and along b, the hardest, 2.35. The barrier between the first two is K = 6.62 MJ/m³, to within about 0.37 from the k-points and how they are summed.", "In meV per magnetic atom, the energy along a less that along c is made of +1.08 from spin–orbit coupling in second variation with smearing, +0.04 from removing the smearing and −0.08 from the dipolar fields between the atoms (without a sample's shape). Half the change in each element's spin–orbit energy is Co +0.10, Ir +0.70. That splits what two elements cause together equally between them, and would add up to the first part if second order were exact.", "Orbital moments are means over a site's atoms, projected on orthogonalised (Löwdin) atomic orbitals, in second variation, and positive where parallel to the atom's spin.", "The dipolar part is summed over the spin density of the run without spin–orbit coupling. It leaves out each atom's field on itself, taking an atom to be all the points that lie nearest to it.", "In its projected form, r²SCAN sees the spin density only along the direction that is being tested, so a tilt of the spins away from that direction has no exchange field.", "The finest k-mesh has 13,122 points. The directions' energies are summed on it by tetrahedra, which have no smearing but converge more slowly with the k-mesh. The density, the spin and orbital moments and the elements' shares have a Gaussian smearing of 0.1 eV. The PAW data and the cutoff, of 627 eV, are the defaults of the DFT code.", "The remaining notes are on the crystal's structure and ground state.", "Another structure of this formula, one from the Materials Project in space group P-6m2, lies 28 meV per atom below the crystal."]}, "run_times": {"this_property": ["r²SCAN single point (8 atoms, 486 k-points, spin-polarised): 20 s on 4 vCPUs (Intel Xeon).", "NumPy and SciPy, dipolar sum over the spin density: 3 s on 4 vCPUs (Intel Xeon).", "r²SCAN single point with force-theorem magnetic anisotropy, continued from the converged state, 2 runs (8 atoms, 486 k-points, spin-polarised): 6.3 min (3,888-point k-mesh for the non-self-consistent bands) and 18 min (13,122-point k-mesh for the non-self-consistent bands) on 4 vCPUs (Intel Xeon).", "Together these used 98 vCPU-minutes."]}}